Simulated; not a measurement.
{"formula": "TiO2", "space_group": "I4_1/amd", "property": "a dopant's or impurity's charge states, levels and formation energy", "of": {"defect": "interstitial Ag"}, "series": ["Guests between the atoms in TiO2 (I4_1/amd)", "Ag between the atoms in different crystals"], "results": {"r²SCAN": {"method": {"name": "r²SCAN supercell at one k-point, searched from several starting structures in PBEsol, corrected for its size, and set against HSE06's band edges, with the energies of the states that are stable or nearly so from a larger supercell of 144 atoms", "program": "VASP 6.6.1 for the supercells and the alignment of the band edges, and our DFT code for the host's permittivities, gap in HSE06 and competing phases, with our own scripts for the search, the relaxations and the size correction", "known_error": "As it's run here, against 10 measured levels of interstitials (all in Si or Ge), this method was 0.08 eV off on average, or 7% of the gap (18% at worst), where guessing mid-gap is 27% off. Any that it didn't find in the gap (2) count as at its edge. That passed our mark. As it's run here, against 33 measured levels of 4d and 5d metals on a site (21 in Si or Ge), this method was 0.18 eV off on average, or 14% of the gap (35% at worst), and mostly too high, where guessing mid-gap is 26% off. Any that it didn't find in the gap (5) count as at its edge. That passed our mark. The tests of the method as it's run here weren't blind: the calculation, and our rules for which values count, were refined after results on those cases had been seen, though nothing was fitted to them. Formation energies were checked only for 8 interstitial 3d metals in Si, and were 0.43 eV (16%) from measured ones on average, and mostly too low.", "formation_energies": "They are VASP's, all lowered by 0.13 eV, which is our DFT code's difference from it on single points at a charge of +2, each with its own elements. That is because VASP's PAW files here are lighter."}, "values": {"host_band_gap_in_HSE06_eV": 3.63, "stable_charges": [3, 2, 1, 0], "further_charges_may_be_stable": true, "transition_levels": [{"charges": "+3/+2", "above_valence_band_eV": 1.68, "below_conduction_band_eV": 1.95}, {"charges": "+2/+1", "above_valence_band_eV": 1.95, "below_conduction_band_eV": 1.68}, {"charges": "+1/0", "above_valence_band_eV": null, "below_conduction_band_eV": null}], "formation_energy_with_fermi_level_at_valence_band_top_eV": {"+3": -3.61, "+2": -1.93, "+1": 0.02, "0": null}, "formation_energy_with_fermi_level_in_mid_gap_eV": 1.7, "growth_for_these_energies": {"favours_the_defect": "most", "chemical_potentials_from_elements_at_0_K_eV": {"Ag": 0.0}, "in_equilibrium_with": ["elemental Ag"]}, "unpaired_electrons": {"+3": 0, "+2": 1, "+1": 0}, "capture_of_a_carrier": {"charge_before": 3, "captures": "electron", "zero_phonon_line_eV": 1.95, "relaxation_energy_eV": 1.02, "mean_phonon_energy_meV": 69, "huang_rhys_factor": 14.8, "classical_barrier_to_nonradiative_capture_eV": 0.21, "emission_peak_if_radiative_eV": 0.93, "emission_width_at_300_K_eV": 0.67}}, "bader_charges": {"method": "Bader's partition of r²SCAN's density in our DFT code, on VASP's structures and spins, in units of e. They are usually much smaller than formal charges.", "by_the_cell's_charge": {"+3": {"guest": 1.14, "nearest_neighbours": [{"element": "O", "count": 4, "mean_charge": -1.1, "in_the_perfect_crystal": -1.19}]}, "+2": {"guest": 0.89, "nearest_neighbours": [{"element": "O", "count": 4, "mean_charge": -1.16, "in_the_perfect_crystal": -1.19}]}, "+1": {"guest": 0.6, "nearest_neighbours": [{"element": "O", "count": 4, "mean_charge": -1.19, "in_the_perfect_crystal": -1.19}]}}}, "second_code": {"method": "Our DFT code repeated the stable states in r²SCAN as single points on VASP's structures and spins, with its own PAW files and its own energies of the elements. It then searched each for a lower electronic state, with the spin free and the atoms held. The structures, the band edges, any change in a larger supercell and any hydrogen-like estimate are taken from the first calculation, so those aren't checked.", "levels_above_valence_band": {"(+3/+2)": {"VASP_eV": 1.68, "dft_eV": 1.75, "difference_as_percent_of_the_gap": 1.7}, "(+2/+1)": {"VASP_eV": 1.95, "dft_eV": 1.99, "difference_as_percent_of_the_gap": 1.0}}, "formation_energy_from_the_elements_in_mid_gap": {"VASP_eV": 1.84, "dft_eV": 1.7, "difference_as_percent": -7.2}, "search_by_charge": {"+3": "It found no state more than 0.05 eV lower.", "+2": "It found no state more than 0.05 eV lower.", "+1": "It found no state more than 0.05 eV lower."}}, "g0w0": {"method": "Our DFT code ran G₀W₀ from r²SCAN, without spin–orbit coupling, on the host's own cell, with a k-mesh of 4×4×4, and on the defect's closed shells, with the supercell's 72 sites and one k-point. A closed shell's quasiparticle gives the level with the atoms held, and our own code corrects that for the cell's size, taking its charge as a point. VASP's energy of the relaxation that follows is added where an electron leaves, and subtracted where one arrives. A level that takes several electrons at once is the mean of its steps. These levels weren't converged in the cell's size or checked against measurements, and a d or f level can depend strongly on the functional from which G₀W₀ starts.", "host's_gap_eV": 3.52, "levels": {"(+3/+2)": {"r²SCAN's_level_as_percent_of_HSE06's_gap": 46, "G₀W₀'s_level_above_its_valence_band_eV": 1.34, "as_percent_of_its_gap": 38, "steps": [{"from_charge": 3, "to_charge": 2, "G₀W₀'s_level_with_the_atoms_held_eV": 2.36, "r²SCAN's_relaxation_energy_eV": 1.02, "change_in_a_larger_supercell_eV": -0.01}]}, "(+2/+1)": {"r²SCAN's_level_as_percent_of_HSE06's_gap": 54, "G₀W₀'s_level_above_its_valence_band_eV": 1.72, "as_percent_of_its_gap": 49, "steps": [{"from_charge": 1, "to_charge": 2, "G₀W₀'s_level_with_the_atoms_held_eV": 0.85, "r²SCAN's_relaxation_energy_eV": 0.9, "change_in_a_larger_supercell_eV": -0.04}]}}}}, "HSE06": {"method": {"name": "HSE06 supercell at one k-point, with the atoms relaxed from where r²SCAN left them after a search in PBEsol, and corrected for its size, with r²SCAN's changes of energy in a larger supercell of 144 atoms", "program": "Our DFT code, after the semilocal runs in VASP 6.6.1, with our own scripts for the search, the relaxations and the size correction", "known_error": "As it's run here, against 9 measured levels of interstitials (all in Si or Ge), this method was 0.13 eV off on average, or 12% of the gap (28% at worst), where guessing mid-gap is 26% off. Any that it didn't find in the gap (2) count as at its edge. That missed our pass mark, since it lacked over a fifth of the levels. It gave no value for 1 more. As it's run here, against 33 measured levels of 4d and 5d metals on a site (21 in Si or Ge), this method was 0.12 eV off on average, or 10% of the gap (32% at worst), and mostly too high, where guessing mid-gap is 26% off. Any that it didn't find in the gap (6) count as at its edge. That passed our mark. The tests of the method as it's run here weren't blind: the calculation, and our rules for which values count, were refined after results on those cases had been seen, though nothing was fitted to them."}, "values": {"host_band_gap_eV": 3.67, "stable_charges": [3, 2, 1, 0], "further_charges_may_be_stable": true, "transition_levels": [{"charges": "+3/+2", "above_valence_band_eV": 1.74, "below_conduction_band_eV": 1.93}, {"charges": "+2/+1", "above_valence_band_eV": 2.0, "below_conduction_band_eV": 1.67}, {"charges": "+1/0", "above_valence_band_eV": null, "below_conduction_band_eV": null}], "capture_of_a_carrier": {"charge_before": 3, "captures": "electron", "zero_phonon_line_eV": 1.93, "relaxation_energy_eV": 1.22, "mean_phonon_energy_meV": 74, "huang_rhys_factor": 16.4, "classical_barrier_to_nonradiative_capture_eV": 0.1, "emission_peak_if_radiative_eV": null, "emission_width_at_300_K_eV": null}}}, "DD-RSH-CAM": {"method": {"name": "DD-RSH-CAM supercell at one k-point, with the atoms relaxed from where r²SCAN left them after a search in PBEsol, and corrected for its size, with r²SCAN's changes of energy in a larger supercell of 144 atoms", "program": "Our DFT code, after the semilocal runs in VASP 6.6.1, with our own scripts for the search, the relaxations and the size correction", "known_error": "As it's run here, against 9 measured levels of interstitials (all in Si or Ge), this method was 0.23 eV off on average, or 20% of the gap (54% at worst), and mostly too high, where guessing mid-gap is 26% off. Any that it didn't find in the gap (2) count as at its edge. That missed our pass mark, since it lacked over a fifth of the levels. It gave no value for 1 more. As it's run here, against 31 measured levels of 4d and 5d metals on a site (21 in Si or Ge), this method was 0.17 eV off on average, or 13% of the gap (32% at worst), and mostly too high, where guessing mid-gap is 25% off. Any that it didn't find in the gap (6) count as at its edge. That passed our mark. It gave no value for 2 more. The tests of the method as it's run here weren't blind: the calculation, and our rules for which values count, were refined after results on those cases had been seen, though nothing was fitted to them."}, "values": {"host_band_gap_eV": 4.66, "stable_charges": [3, 2, 1, 0], "further_charges_may_be_stable": true, "transition_levels": [{"charges": "+3/+2", "above_valence_band_eV": 2.01, "below_conduction_band_eV": 2.65}, {"charges": "+2/+1", "above_valence_band_eV": 2.5, "below_conduction_band_eV": 2.16}, {"charges": "+1/0", "above_valence_band_eV": null, "below_conduction_band_eV": null}], "capture_of_a_carrier": {"charge_before": 1, "captures": "hole", "zero_phonon_line_eV": 2.5, "relaxation_energy_eV": 1.12, "mean_phonon_energy_meV": 68, "huang_rhys_factor": 16.6, "classical_barrier_to_nonradiative_capture_eV": 0.42, "emission_peak_if_radiative_eV": 1.38, "emission_width_at_300_K_eV": 0.7}}}}, "agreement": "The functionals r²SCAN, HSE06 and DD-RSH-CAM agree that this defect can turn positive (a donor level), and that it is stable at a charge of +3, +2, +1 and 0. A level counts here however deep it is, and needn't dope the crystal. Further charges may be stable in each. Of the levels that can be compared, (+3/+2) differs most: r²SCAN, HSE06 and DD-RSH-CAM put it 46%, 47% and 43% of the way up their gaps, and differ by 4% of the gap. Levels that aren't settled in r²SCAN, HSE06 and DD-RSH-CAM are left out of this comparison, and may differ more. These results aren't independent: the hybrids start from r²SCAN's structures and spins, or from each other's, and try no other charge, and r²SCAN takes HSE06's band edges.", "formation_energy_from_the_elements_in_mid_gap": {"about": "The guest comes from its element at 0 K, and any atom that it replaces returns to its own, so no compound limits their chemical potentials. The Fermi level is in the middle of HSE06's gap, and each method has its own lowest charge there. The elements have r²SCAN's structures and magnetic orders in each method, but for weak moments and moves worth under 0.05 eV, and any change that r²SCAN found in a larger supercell is added in each. Unless it's noted otherwise, the r²SCAN and rev-vdW-DF2 values are VASP's, shifted by our DFT code's difference from it on single points in r²SCAN. The HSE06 value comes from the same code and supercells as its levels, with no dispersion forces. The rev-vdW-DF2 value comes from single points in VASP on r²SCAN's structures and spins, at each charge within 0.5 eV of the lowest in r²SCAN. HSE06's and rev-vdW-DF2's formation energies haven't been checked against measurements.", "r²SCAN": {"program": "VASP, shifted towards our DFT code", "charge": 2, "energy_eV": 1.7}, "HSE06": {"program": "our DFT code", "charge": 2, "energy_eV": 1.75, "by_charge_with_fermi_level_at_valence_band_top_eV": {"+3": -3.66, "+2": -1.92, "+1": 0.09}}, "rev-vdW-DF2": {"program": "VASP, shifted towards our DFT code", "charge": 2, "energy_eV": 1.81}, "agreement": {"on_the_sign": "they agree", "spread_eV": 0.11, "spread_as_percent_of_the_mean_size": 6}}, "explaining_quantities": {"about": "These are for the first supercell, and the charges that came out stable, except those whose energy is only an estimate. Each functional relaxes from the last one's structure, and stops once it's predicted to gain under 8 meV more (16 in r²SCAN, after its first step), so distances may be a few hundredths of an Å off its own minimum, or still the last one's. One k-point can split bonds that should be equal, by as much as 6% for a soft centre in a narrow gap, and so a splitting of that size doesn't show a real distortion. A guest's move off its site may be false too. Orbitals are Kohn–Sham ones at the supercell's one k-point, which misses the band edges, and count from that functional's own valence-band top with no correction for the cell's charge, so they aren't transition levels. The nearest atoms needn't all be bonded.", "host_band_edges_on_r²SCAN's_structure_with_the_mean_potentials_aligned": {"r²SCAN": {"valence_band_top_eV": 0.0, "conduction_band_bottom_eV": 2.51}, "HSE06": {"valence_band_top_eV": -0.63, "conduction_band_bottom_eV": 3.0}}, "host_static_permittivity_in_r²SCAN_principal_values": [27.2, 58.1, 58.1], "r²SCAN": {"moments_and_shares": "within VASP's atomic spheres", "by_charge": {"+3": {"no_atom_moved_in_this_functional": true, "nearest_atoms_Å": {"O": [1.97, 1.97, 1.98, 1.98]}, "largest_move_of_a_host_atom_Å": 0.23, "the_cell's_moment_μB": 0, "highest_filled_orbital": {"eV": -0.11, "percent_on_the_guest": 0}, "lowest_empty_orbital": {"eV": 1.62, "percent_on_the_guest": 41}}, "+2": {"no_atom_moved_in_this_functional": true, "nearest_atoms_Å": {"O": [2.07, 2.08, 2.08, 2.09]}, "largest_move_of_a_host_atom_Å": 0.18, "the_cell's_moment_μB": 1, "moment_on_the_guest_μB": 0.39, "highest_filled_orbital": {"eV": 0.85, "percent_on_the_guest": 40}, "lowest_empty_orbital": {"eV": 1.74, "percent_on_the_guest": 44}}, "+1": {"no_atom_moved_in_this_functional": true, "nearest_atoms_Å": {"O": [2.17, 2.18, 2.19, 2.2]}, "largest_move_of_a_host_atom_Å": 0.26, "the_cell's_moment_μB": 0, "highest_filled_orbital": {"eV": 1.17, "percent_on_the_guest": 47}, "lowest_empty_orbital": {"eV": 2.95, "percent_on_the_guest": 0}}}}, "HSE06": {"moments_and_shares": "Hirshfeld's and Voronoi's, in our DFT code", "by_charge": {"+3": {"nearest_atoms_Å": {"O": [1.95, 1.95, 1.95, 1.95]}, "largest_move_of_a_host_atom_Å": 0.23, "the_cell's_moment_μB": 0, "highest_filled_orbital": {"eV": -0.1, "percent_on_the_guest": 0}, "lowest_empty_orbital": {"eV": 3.02, "percent_on_the_guest": 36}}, "+2": {"nearest_atoms_Å": {"O": [2.07, 2.07, 2.07, 2.08]}, "largest_move_of_a_host_atom_Å": 0.19, "the_cell's_moment_μB": 1, "moment_on_the_guest_μB": 0.43, "highest_filled_orbital": {"eV": 0.88, "percent_on_the_guest": 32}, "lowest_empty_orbital": {"eV": 3.08, "percent_on_the_guest": 40}}, "+1": {"nearest_atoms_Å": {"O": [2.18, 2.18, 2.19, 2.2]}, "largest_move_of_a_host_atom_Å": 0.26, "the_cell's_moment_μB": 0, "highest_filled_orbital": {"eV": 1.24, "percent_on_the_guest": 40}, "lowest_empty_orbital": {"eV": 4.15, "percent_on_the_guest": 0}}}}, "DD-RSH-CAM": {"moments_and_shares": "Hirshfeld's and Voronoi's, in our DFT code", "by_charge": {"+3": {"nearest_atoms_Å": {"O": [1.94, 1.94, 1.94, 1.94]}, "largest_move_of_a_host_atom_Å": 0.23, "the_cell's_moment_μB": 0, "highest_filled_orbital": {"eV": -0.1, "percent_on_the_guest": 0}, "lowest_empty_orbital": {"eV": 3.85, "percent_on_the_guest": 37}}, "+2": {"nearest_atoms_Å": {"O": [2.06, 2.06, 2.06, 2.07]}, "largest_move_of_a_host_atom_Å": 0.19, "the_cell's_moment_μB": 1, "moment_on_the_guest_μB": 0.46, "highest_filled_orbital": {"eV": 0.69, "percent_on_the_guest": 28}, "lowest_empty_orbital": {"eV": 4.11, "percent_on_the_guest": 41}}, "+1": {"nearest_atoms_Å": {"O": [2.17, 2.17, 2.18, 2.19]}, "largest_move_of_a_host_atom_Å": 0.25, "the_cell's_moment_μB": 0, "highest_filled_orbital": {"eV": 1.26, "percent_on_the_guest": 37}, "lowest_empty_orbital": {"eV": 5.13, "percent_on_the_guest": 0}}}}}, "structure": {"host": {"relaxed_in": "r²SCAN", "relaxed_by": "our DFT code", "origin_choice": 2, "cell": {"a": 3.778, "c": 9.58}, "sites": [["Ti", "4a", 0, 0.75, 0.125], ["O", "8e", 0, 0.25, 0.0823]], "starting_structure": "a measured one from the Crystallography Open Database"}, "defect_in_r²SCAN": {"supercell_vectors_Å": [[0.0, 0.0, 9.58], [-7.555, 7.555, 0.0], [-9.444, -1.889, 4.79]], "the_16_nearest_atoms_from_the_guest_by_charge_Å": {"+3": [["O", 0.0, 1.95, 0.26], ["O", -1.95, 0.0, -0.27], ["O", 0.0, -1.96, 0.26], ["O", 1.96, 0.0, -0.26], ["O", 0.01, 0.0, 2.78], ["O", 0.01, -0.01, -2.78], ["Ti", -2.03, -2.03, 0.0], ["Ti", 2.03, 2.03, 0.0], ["Ti", 2.04, -2.05, 0.0], ["Ti", -2.04, 2.05, 0.0], ["Ti", -0.01, 1.91, 2.45], ["Ti", -1.93, 0.01, -2.43], ["Ti", 1.94, -0.01, -2.43], ["Ti", 0.01, -1.94, 2.44], ["O", -1.86, -1.9, 1.94], ["O", 1.9, 1.87, -1.94]], "+2": [["O", 2.05, 0.01, 0.32], ["O", 0.0, -2.05, -0.39], ["O", -2.06, 0.0, 0.31], ["O", -0.01, 2.06, -0.38], ["O", -0.01, 0.01, 2.76], ["O", -0.01, 0.01, -2.83], ["Ti", -2.01, -2.0, -0.04], ["Ti", 2.0, 2.01, -0.03], ["Ti", 2.01, -2.01, -0.03], ["Ti", -2.02, 2.02, -0.03], ["Ti", 1.92, 0.0, 2.38], ["Ti", -1.94, 0.01, 2.38], ["Ti", 0.0, -1.91, -2.45], ["Ti", -0.01, 1.93, -2.45], ["O", -1.87, -1.88, 1.93], ["O", 1.86, 1.89, 1.93]], "+1": [["O", 2.14, 0.01, 0.36], ["O", -2.16, 0.0, 0.35], ["O", -0.01, -2.14, -0.48], ["O", -0.01, 2.15, -0.47], ["O", -0.01, 0.01, 2.75], ["Ti", 1.96, -1.99, -0.06], ["Ti", 1.97, 1.98, -0.06], ["Ti", -1.99, -1.98, -0.06], ["Ti", -1.98, 1.99, -0.06], ["O", -0.02, 0.0, -2.86], ["Ti", 1.9, 0.01, 2.34], ["Ti", -1.93, 0.0, 2.34], ["Ti", -0.01, -1.91, -2.45], ["Ti", -0.01, 1.92, -2.46], ["O", 1.82, 1.9, 1.91], ["O", 1.84, -1.89, 1.91]]}}}, "notes": {"on all the methods": ["Charges from +3 to −1 were calculated, in a supercell of 72 atoms whose images lie 9.6 Å apart. There, at one mean-value k-point, away from Γ, VASP relaxed 42 defect structures with PBEsol, and then, with r²SCAN, the best at each charge that the defect held. A relaxation stops, often at its first step in the second functional, once it is predicted to gain under 4 meV more in the first or 8 meV in the second (16 after its first step), and that gain is counted. One that runs out of steps may have up to 50 meV left. The size correction (after Kumagai and Oba) uses a static permittivity of 27 to 58 by axis. Of the structures in PBEsol, 28 began from random places, at charges of +3, +2 and +1. Where PBEsol left other forms near the best there, the lowest few were relaxed in r²SCAN too. That stage found no clearly lower state that is counted. Since the first supercell's size can decide between close structures, one more of them, at a charge of +2, was relaxed in r²SCAN in a larger one too. No clearly lower state came of that.", "No charge more positive than +3 was calculated, though it may reach one, so a level may be missing, and the formation energy too high.", "Only its likeliest places and some random ones were calculated, so a lower one may have been missed.", "A guest that takes a host atom's site, and leaves that atom between the others, can count as this defect too, but the search often misses such forms. The values aren't compared with those of the two as separate defects, which may cost less.", "Only the nearest neighbours are listed, so longer bonds may be left out.", "Every value leaves out spin–orbit coupling, which in r²SCAN hardly changes the host's gap.", "The host was relaxed with its symmetry kept. On a coarser k-mesh that both codes took, VASP's gap with the supercell's PAW files differs from our DFT code's in HSE06 by −0.082 eV (−2.3%), and in DD-RSH-CAM by −0.095 eV (−2.1%). The conduction-band bottom is set by our DFT code's gap, so depths below it from VASP's cells would change by as much against VASP's own.", "DD-RSH-CAM's share of exact exchange comes from the electronic permittivity in r²SCAN, and wasn't made self-consistent. Fitted to the screening in the random-phase approximation on r²SCAN's bands, its inverse range is 1.39 Å⁻¹.", "The search can still miss a lower structure. In 91 settled defects of a random sample, twelve further random starting structures at each charge that they held lowered the least energy at some Fermi level by over 0.1 eV in 11, in r²SCAN's first supercell. The median of those falls was 0.4 eV (17% of the gap), and the largest 1.9 eV. Counting unstable charges too, 27 of 424 states fell by over 0.1 eV. This record's values include no such further random structures.", "To scale any error here, 0.1 eV is 2.8% of this crystal's gap in HSE06. The tests and other runs of ours that the methods' notes cite mostly used earlier builds of the programs."], "on r²SCAN": ["Aligned by the mean electrostatic potential, HSE06's valence-band top lies 0.63 eV below r²SCAN's, and its conduction-band bottom 0.49 eV above r²SCAN's, whose gap is 2.51 eV with the supercell's settings. Unless it is said below, a deep level stays put while those edges move, so its depth changes by that edge's shift.", "With r²SCAN, VASP also relaxed the states that are stable or nearly so in a larger supercell, of 144 atoms whose images lie 12.2 Å apart, and corrected them likewise. That changed their energies by +0.01 eV at +3, 0.00 eV at +2 and −0.03 eV at +1. The results include those changes, while the structures and the relaxation that follows a capture are the first cell's. Any other charge takes the change of the nearest one that was repeated. Counting from the valence-band top, the first cell alone gave (+3/+2) at 1.69 eV; (+2/+1) at 1.98 eV; (+1/0) not settled.", "The level (+1/0) isn't settled: at a charge of 0, its electron might trap itself in so polar a crystal, and no distortion that would trap it was calculated. It isn't known whether the defect can turn negative.", "At a charge of +1, it has 4 O at 2.17 to 2.20 Å. At a charge of +2, with one unpaired electron and 39% of the atoms' spin on one Ag, it has 4 O at 2.08 Å. At a charge of +3, it has 4 O at 1.97 Å.", "At a charge of +3 the defect can capture an electron from the conduction-band bottom, which frees 1.95 eV. The atoms then move, by 1.5 amu^½ Å in mass-weighted distance, and give 1.02 eV to phonons, so the emission peaks at 0.93 eV. Of that relaxation, 0.28 eV is the correction for the cell's size, mostly for the ions' polarisation beyond it. The motion and its forces are only those within the cell. By the forces that set off that motion, the phonons' mean energy is 69 meV, and so the Huang–Rhys factor is 15. That makes the band 0.63 eV wide at half its height in the cold, and 0.67 eV at 300 K. The two states' parabolas cross 0.21 eV up, which is the classical barrier to capture without light. Any error in HSE06's gap passes into these energies. Stiff modes rule the phonons' mean energy, so the Huang–Rhys factor is a lower bound. This isn't the light of a transition within Ag's own d or f shells, which wasn't calculated. In our tests of an earlier version of this method in GaN, emission peaks were 0.15 to 0.9 eV too low, or 4 to 26% of its gap.", "Where Ag has a partly filled d or f shell, its levels are less sure, since r²SCAN misplaces such a shell.", "These further numbers aren't settled. With a calculated band mass of 0.63 free-electron masses, a hydrogen-like model would bind the electron at a charge of 0 by under 0.01 eV.", "These numbers aren't settled, and are only for information. With the Fermi level at the valence-band top, the formation energy came out at 3.65 eV or less at a charge of 0. A bound isn't a run's energy, but that of the next charge with a weakly bound carrier added.", "With the Fermi level less than 1.20 eV above the valence-band top its energy is below zero, so it would form until it had pushed the Fermi level back.", "In such a compound of Ti, HSE06's gap may be too wide as well as too narrow, and the levels' depths err with it. The edges' error also passes into the formation energies of charged states, and of those with a shallow or localised carrier.", "The chemical potentials rest on energies at 0 K in r²SCAN, by our DFT code, of the elements, the host and any competing phases, each relaxed within its symmetry and searched for lower magnetic states in small cells. Those phases were picked from lists of known and predicted crystals by earlier calculations and learned potentials' estimates, so one may have been missed. Unmeasured cells that seem to be only the host with a little of the guest weren't counted."], "on HSE06": ["Our DFT code then relaxed the perfect cell and three of the defect's structures in HSE06, on the same lattice. The perfect cell's atoms moved by up to 0.01 Å, which gained 0.06 eV, and the defect's structures were given the same moves beforehand. The valence-band top and the gap of 3.67 eV are HSE06's by our DFT code for the crystal's own cell, whose atoms were relaxed likewise, but on a k-mesh and with its symmetry kept. That widened the gap by 0.04 eV.", "At each structure's end our DFT code searched for a lower electronic state, with the net spin free. The atoms were held in that search, so it can miss a state that is lower only once they have moved. For the states that count it found none more than 0.03 eV lower.", "With r²SCAN, VASP also relaxed the states that are stable or nearly so in a larger supercell, of 144 atoms whose images lie 12.2 Å apart, and corrected them likewise. That changed their energies by +0.01 eV at +3, 0.00 eV at +2 and −0.03 eV at +1. HSE06 wasn't run in that cell, and its energies at those charges are given the same changes. Any other charge takes the change of the nearest one that was repeated.", "As the Fermi level rises through the gap, the defect's charge goes from +3 to +2, then +1, then 0. (+3/+2) lies 1.74 eV above the valence-band top and 1.93 eV below the conduction-band bottom. (+2/+1) lies 2.00 eV above the valence-band top and 1.67 eV below the conduction-band bottom. (+1/0) isn't settled: at a charge of 0, its electron might trap itself in so polar a crystal, and no distortion that would trap it was calculated. It isn't known whether the defect can turn negative.", "Counting from the valence-band top, the study from r²SCAN's energies, in HSE06's gap of 3.63 eV on r²SCAN's structure, has (+3/+2) at 1.68 eV; (+2/+1) at 1.95 eV; (+1/0) not settled.", "At a charge of +1, it has 4 O at 2.19 Å. At a charge of +2, with one unpaired electron and 42% of the atoms' spin on one Ag, it has 4 O at 2.07 Å. At a charge of +3, it has 4 O at 1.95 Å.", "The defect's own relaxation in HSE06 gained 0.04 eV at +3, 0.02 eV at +2 and 0.02 eV at +1.", "At a charge of +3 the defect can capture an electron from the conduction-band bottom, which frees 1.93 eV. The atoms then move, by 1.5 amu^½ Å in mass-weighted distance, and give 1.22 eV to phonons, so the emission peaks at 0.71 eV. Of that relaxation, 0.26 eV is the correction for the cell's size, mostly for the ions' polarisation beyond it. The motion and its forces are only those within the cell. By the forces that set off that motion, the phonons' mean energy is 74 meV, and so the Huang–Rhys factor is 16. That makes the band 0.71 eV wide at half its height in the cold, and 0.75 eV at 300 K. The two states' parabolas cross 0.10 eV up, which is the classical barrier to capture without light. Any error in HSE06's gap passes into these energies. Stiff modes rule the phonons' mean energy, so the Huang–Rhys factor is a lower bound. This isn't the light of a transition within Ag's own d or f shells, which wasn't calculated. By these energies so much of what the capture frees goes to phonons that it would hardly give light, so its peak and width are only for information. This hybrid's light, as it's calculated here, wasn't checked against measurement.", "Where Ag has a partly filled d or f shell, its levels are less sure, since its starting structures and spins come from semilocal functionals, and a hybrid too can misplace such a shell.", "In such a compound of Ti, HSE06's gap may be too wide as well as too narrow, and the levels' depths err with it."], "on DD-RSH-CAM": ["Our DFT code then relaxed the perfect cell and three of the defect's structures in DD-RSH-CAM, on the same lattice. The perfect cell's atoms moved by up to 0.02 Å, which gained 0.19 eV, and the defect's structures were given the same moves beforehand. The valence-band top and the gap of 4.66 eV are DD-RSH-CAM's by our DFT code for the crystal's own cell, whose atoms were relaxed likewise, but on a k-mesh and with its symmetry kept. That widened the gap by 0.09 eV. DD-RSH-CAM's share of exact exchange falls from 100% at short range to 17% at long range, which is the inverse of the crystal's electronic permittivity, and is half way between at 0.3 Å. Where a band edge is made of d levels whose shell isn't full, DD-RSH-CAM's gap can be far too wide: by 1 to 3 eV in the monoxides from MnO to NiO (Liu et al., 2020, J. Phys.: Condens. Matter 32, 015502). In our tests it is 0.7 eV too wide in TiO₂, whose shell is empty, and in LiCoO₂, whose cobalt has no moment, it is 6.5 eV where HSE06 gives 4.2.", "At each structure's end our DFT code searched for a lower electronic state, with the net spin free. The atoms were held in that search, so it can miss a state that is lower only once they have moved. For the states that count it found none more than 0.03 eV lower.", "With r²SCAN, VASP also relaxed the states that are stable or nearly so in a larger supercell, of 144 atoms whose images lie 12.2 Å apart, and corrected them likewise. That changed their energies by +0.01 eV at +3, 0.00 eV at +2 and −0.03 eV at +1. DD-RSH-CAM wasn't run in that cell, and its energies at those charges are given the same changes. Any other charge takes the change of the nearest one that was repeated.", "As the Fermi level rises through the gap, the defect's charge goes from +3 to +2, then +1, then 0. (+3/+2) lies 2.01 eV above the valence-band top and 2.65 eV below the conduction-band bottom. (+2/+1) lies 2.50 eV above the valence-band top and 2.16 eV below the conduction-band bottom. (+1/0) isn't settled: at a charge of 0, its electron might trap itself in so polar a crystal, and no distortion that would trap it was calculated. It isn't known whether the defect can turn negative.", "Counting from the valence-band top, the study from r²SCAN's energies, in HSE06's gap of 3.6 eV, has (+3/+2) at 1.68 eV; (+2/+1) at 1.95 eV; (+1/0) not settled. That puts (+3/+2) 1.95 eV and (+2/+1) 1.68 eV below HSE06's conduction-band bottom.", "At a charge of +1, it has 4 O at 2.18 Å. At a charge of +2, with one unpaired electron and 42% of the atoms' spin on one Ag, it has 4 O at 2.06 Å. At a charge of +3, it has 4 O at 1.94 Å.", "The defect's own relaxation in DD-RSH-CAM gained 0.09 eV at +3, 0.06 eV at +2 and 0.05 eV at +1.", "At a charge of +1 the defect can capture a hole from the valence-band top, which frees 2.50 eV. The atoms then move, by 1.4 amu^½ Å in mass-weighted distance, and give 1.12 eV to phonons, so the emission peaks at 1.38 eV. Of that relaxation, 0.34 eV is the correction for the cell's size, mostly for the ions' polarisation beyond it. The motion and its forces are only those within the cell. By the forces that set off that motion, the phonons' mean energy is 68 meV, and so the Huang–Rhys factor is 17. That makes the band 0.65 eV wide at half its height in the cold, and 0.70 eV at 300 K. The two states' parabolas cross 0.42 eV up, which is the classical barrier to capture without light. Any error in DD-RSH-CAM's gap passes into these energies. Stiff modes rule the phonons' mean energy, so the Huang–Rhys factor is a lower bound. This isn't the light of a transition within Ag's own d or f shells, which wasn't calculated. This hybrid's light, as it's calculated here, wasn't checked against measurement.", "Where Ag has a partly filled d or f shell, its levels are less sure, since its starting structures and spins come from semilocal functionals, and a hybrid too can misplace such a shell."]}, "run_times": ["HSE06 single point, with a search for lower states, in our DFT code (72 atoms): 349 s on 8 vCPUs (AMD EPYC).", "HSE06 relaxation, with a search for lower states, in our DFT code, 2 runs (72 to 73 atoms): 170 to 362 s each on 8 vCPUs (AMD EPYC).", "HSE06 band edges of the host in our DFT code (6 atoms): 8 s on 16 vCPUs (AMD EPYC).", "HSE06 relaxation of the host's own cell in our DFT code (6 atoms): 70 s on 8 vCPUs (Intel Xeon).", "HSE06 band edges of the host in our DFT code (6 atoms): 18 s on 8 vCPUs (AMD EPYC).", "HSE06 relaxation, with a search for lower states, in our DFT code, 3 runs (73 atoms): 15 to 19 s each on one H200.", "DD-RSH-CAM single point, with a search for lower states, in our DFT code (72 atoms): 396 s on 8 vCPUs (AMD EPYC).", "DD-RSH-CAM relaxation, with a search for lower states, in our DFT code (72 atoms): 197 s on 8 vCPUs (AMD EPYC).", "DD-RSH-CAM band edges of the host in our DFT code (6 atoms): 13 s on 16 vCPUs (AMD EPYC).", "DD-RSH-CAM relaxation of the host's own cell in our DFT code (6 atoms): 35 s on 8 vCPUs (AMD EPYC).", "DD-RSH-CAM band edges of the host in our DFT code (6 atoms): 32 s on 8 vCPUs (AMD EPYC).", "DD-RSH-CAM relaxation, with a search for lower states, in our DFT code, 3 runs (73 atoms): 24 to 28 s each on one H200.", "HSE06 single point, with a search for lower states, in our DFT code (73 atoms): 13 s on one H200.", "DD-RSH-CAM single point, with a search for lower states, in our DFT code (73 atoms): 24 s on one H200.", "HSE06 single point of a reference in our DFT code (1 atoms): 16 s on 8 vCPUs (AMD EPYC).", "r²SCAN single point, with a search for lower states, in our DFT code, 4 runs (72 to 73 atoms): 30 to 60 s each on 8 vCPUs (AMD EPYC).", "r²SCAN single point of a reference in our DFT code (1 atoms): 4 s on 8 vCPUs (AMD EPYC).", "G₀W₀ of the host in our DFT code (6 atoms): 8 s on 16 vCPUs (AMD EPYC).", "G₀W₀ of a doped supercell in our DFT code, 2 runs (73 atoms): 53 to 62 s each on 16 vCPUs (AMD EPYC)."]}